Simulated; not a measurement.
{"formula": "AgGaTe2", "space_group": "I-42d", "property": "the electronic and static permittivities, Born charges and optical vibrations at Γ", "method": {"name": "the dielectric response, starting from the crystal as relaxed in r²SCAN+rVV10", "program": "our DFT code", "as_run": ["Our DFT code calculated the response to a field by perturbation theory in r²SCAN, and the vibrations at Γ from displacements in r²SCAN+rVV10, for the relaxed crystal."], "in_general": "Perturbation theory gives the electronic permittivity and, except in most magnets, the Born charges. Where it can't take the ground state's functional, another stands in. Harmonic vibrations give the ions' part. Against measurements, r²SCAN's electronic permittivity was typically 5% off (HSE06's 2%), at worst 31% high or 66% low, and the top frequency 3%. Across 120 crystals, r²SCAN's static permittivity was typically 4% off below 20, and 21% above. Our DFT code gives the electrons' response and force constants. A repeat uses VASP. Our own scripts take slopes where runs give only forces or Berry phases, impose symmetry and sum rules, find the modes, and apply Gonze and Lee's formulas.", "caveats": ["In our tests r²SCAN's ε∞ was 7% above measurement in GaAs, but 29% in Cu₂O, whose band edge has d states."]}, "notes": ["Our DFT code calculated the response to a field by perturbation theory in r²SCAN, and the vibrations at Γ from displacements in r²SCAN+rVV10, for the relaxed crystal."], "caution": "Some of these results are doubtful; see the notes after them.", "structure": {"cell": {"a": 6.327, "c": 12.05}, "sites": [["Ag", "4a", 0, 0, 0], ["Ga", "4b", 0, 0, 0.5], ["Te", "8d", 0.2684, 0.25, 0.125]], "relaxed_in": "r²SCAN+rVV10", "starting_structure": "a measured one from the Crystallography Open Database"}, "values": {"electronic_permittivity": null, "static_permittivity": null, "refractive_index": null, "birefringence": null, "lowest_optical_vibration_at_Γ_in_cm⁻¹": null, "highest_vibration_at_Γ_without_the_longitudinal_shift_in_cm⁻¹": null, "highest_vibration_at_Γ_with_the_longitudinal_shift_in_cm⁻¹": null}, "notes_on_the_results": {"notes": ["This tool's values are printed only as calculated, and are too unsure to count as results. The response to a field didn't converge with the k-points. Our DFT code puts the error of ε∞ at 0.69.", "Electronic permittivity ε∞, with the ions held: 9.91 in the plane of a and b and 10.07 along c, with a mean of 9.97. Well below the gap and above the vibrations, the mean gives a refractive index of 3.157, and the birefringence is 0.025, with the higher index for a field along c. In r²SCAN, whose gaps are usually too narrow, the least direct gap is only 0.78 eV, so the index and the figures that follow from it may be too large. In our tests r²SCAN's ε∞ was 7% above measurement in GaAs, but 29% in Cu₂O, whose band edge has d states.", "Born charges in e, as means over directions: Ag +1.09, Ga +2.60, Te −1.84 (principal values −2.59, −1.60 and −1.34).", "Static permittivity, with the ions free and the cell held: 11.9 in the plane of a and b and 12.4 along c, with a mean of 12.1. Of the 2.10 that the ions add to the mean, 0.55 comes from the vibration at 205 cm⁻¹ (kinetic energy 75% Ga and 24% Te), 0.49 from that at 198 cm⁻¹ (56% Ga and 44% Te) and 0.39 from that at 198 cm⁻¹ (60% Ga and 40% Te). The lowest vibration that adds 0.1 or more is at 116 cm⁻¹ (61% Ag, 26% Te and 12% Ga), and adds 0.18. The polar vibrations' mean frequency, weighted by what each adds and taken over inverse squares, is 168 cm⁻¹. That leaves out those under 116 cm⁻¹, which together add only 0.06.", "Optical vibrations at Γ, without the longitudinal shift, in cm⁻¹: 28* (×2), 52*, 57, 66* (×2), 116* (×2), 125, 130, 131, 135*, 139* (×2), 143, 198* (×2), 198*, 204, 205* (×2). Those marked * are infrared-active. The lowest one's kinetic energy is 53% Ag and 42% Te, and the highest one's 75% Ga and 24% Te. With the field that a long polar wave brings, the highest frequency in any direction is 217 cm⁻¹."], "on_the_method": {"caveats": ["This tool's values are printed only as calculated, and are too unsure to count as results.", "In r²SCAN, whose gaps are usually too narrow, the least direct gap is only 0.78 eV, so the index and the figures that follow from it may be too large."]}}, "run_times": {"this_calculation": ["Our DFT code, r²SCAN+rVV10 finite-difference Γ-point phonons with their ground state (8 atoms, 147 k-points): 3.2 min on 16 vCPUs (AMD EPYC).", "Our DFT code, r²SCAN DFPT permittivity and Born charges with their ground state (8 atoms, 147 k-points, 320-point k-mesh for the field's response in a reduced basis): 4.3 min on 16 vCPUs (Intel Xeon).", "Our DFT code, r²SCAN DFPT permittivity and Born charges with their ground state (8 atoms, 800 k-points, 1,920-point k-mesh for the field's response in a reduced basis): 15 min on 32 vCPUs (Intel Xeon).", "Together these used 9.8 vCPU-hours."]}}